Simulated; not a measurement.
{"formula": "Y2TiIr4P3", "space_group": "P-4m2", "property": "Bader charges", "method": {"name": "r²SCAN, with Bader's analysis of the density", "program": "our DFT code", "known_error": "In our tests on over 100 crystals, our DFT code's and VASP's mean charges of an element differed by 0.01 e in the median, and by about 0.3 e at most, in perchlorates, where our DFT code's match a calculation with all the electrons."}, "notes": ["Sites are numbered by element in the order of the structure's list, and are given only where an element's atoms differ by 0.05 e or more.", "A Bader charge is not an oxidation state: in a salt it's usually smaller, and in an alloy it also counts how the atoms share the space.", "Our own script averages the atoms' charges, and gives any maximum of the density on a bond between two like atoms of a non-metal or metalloid to those atoms.", "Electrons between the atoms, as in an electride, count as an atom's unless the density has a maximum there.", "The values leave out spin–orbit coupling."], "values": {"mean_charges_e": {"Y": 1.79, "Ti": 1.41, "Ir": -0.95, "P": -0.39}, "charges_of_unlike_sites_e": {"Ir1": -0.56, "Ir2": -0.54, "Ir3": -1.35, "P1": -0.54, "P2": -0.32}, "mean_basin_volumes_Å3": {"Y": 14.1, "Ti": 9.8, "Ir": 20.3, "P": 15.2}}, "structure": {"cell": {"a": 3.982, "c": 10.379}, "sites": [["Y", "2g", 0, 0.5, 0.2651], ["Ti", "1a", 0, 0, 0], ["Ir", "1c", 0.5, 0.5, 0.5], ["Ir", "1d", 0, 0, 0.5], ["Ir", "2g", 0, 0.5, 0.8573], ["P", "1b", 0.5, 0.5, 0], ["P", "2g", 0, 0.5, 0.6352]], "relaxed_in": "r²SCAN", "starting_structure": "a calculated one from the Alexandria database"}, "ground_state": {"method": "r²SCAN", "program": "our DFT code", "energy_above_hull_meV_per_atom": 95, "magnetic_order": "none"}, "run_times": {"this_property": ["Our DFT code, r²SCAN single point with Bader charges (10 atoms, 588 k-points): 58 s on 4 vCPUs (Intel Xeon)."]}}